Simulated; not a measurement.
{"formula": "NaLaMgTeO6", "space_group": "P2_1/m", "property": "electric field gradients and quadrupole couplings", "method": {"name": "r²SCAN", "program": "dft", "known_error": "In our tests on 74 crystals, 83 quadrupole couplings of various elements lay typically 10% from the measured ones, and within 25% four times in five, though small ones can be far off."}, "notes": ["The gradients are for atoms at rest. Vzz is the tensor's principal value of largest size. A coupling is the size of eQVzz/h, for the isotope's tabulated quadrupole moment Q (Stone, IAEA, INDC(NDS)-0833, 2021). A site's number counts its element's sites in the structure's order.", "Spin–orbit coupling is left out, which can move the gradients at and beside Te. In our tests it moved some heavy elements' by next to nothing, and Bi's in Bi₂Se₃ by over half.", "The remaining notes are on the crystal's structure and ground state.", "The gap in r²SCAN is typically 20 to 30% too narrow, by our tests."], "structure": {"cell": {"a": 5.569, "b": 5.542, "c": 7.86, "beta": 90.29}, "sites": [["Na", "2e", 0.2364, 0.25, 0.4993], ["La", "2e", 0.2451, 0.25, 0.0012], ["Mg", "2e", 0.7484, 0.25, 0.2682], ["Te", "2e", 0.7445, 0.25, 0.7434], ["O", "2e", 0.6695, 0.25, 0.5132], ["O", "2e", 0.8069, 0.25, 0.9931], ["O", "4f", 0.0162, 0.5051, 0.2662], ["O", "4f", 0.4951, 0.509, 0.2008]], "relaxed_in": "r²SCAN", "starting_structure": "a calculated one from the Materials Project"}, "values": {"sites": {"Na": {"Vzz_1e21_V_per_m2": -0.67, "asymmetry": 0.6, "Vzz_axis": "towards a neighbouring O", "isotope": "23Na", "quadrupole_coupling_size_MHz": 1.7, "highest_NQR_line_MHz": 0.897}, "La": {"Vzz_1e21_V_per_m2": -8.2, "asymmetry": 0.11, "isotope": "139La", "quadrupole_coupling_size_MHz": 40.8, "highest_NQR_line_MHz": 8.74}, "Mg": {"Vzz_1e21_V_per_m2": -0.198, "asymmetry": 0.67, "isotope": "25Mg", "quadrupole_coupling_size_MHz": 0.955, "highest_NQR_line_MHz": 0.267}, "Te": {"Vzz_1e21_V_per_m2": -2.65, "asymmetry": 0.11}, "O1": {"Vzz_1e21_V_per_m2": 12.1, "asymmetry": 0.03, "isotope": "17O", "quadrupole_coupling_size_MHz": 7.51, "highest_NQR_line_MHz": 2.25}, "O2": {"Vzz_1e21_V_per_m2": 8.04, "asymmetry": 0.19, "isotope": "17O", "quadrupole_coupling_size_MHz": 4.98, "highest_NQR_line_MHz": 1.48}, "O3": {"Vzz_1e21_V_per_m2": 10.3, "asymmetry": 0.03, "isotope": "17O", "quadrupole_coupling_size_MHz": 6.37, "highest_NQR_line_MHz": 1.91}, "O4": {"Vzz_1e21_V_per_m2": 9.4, "asymmetry": 0.1, "isotope": "17O", "quadrupole_coupling_size_MHz": 5.82, "highest_NQR_line_MHz": 1.74}}}, "ground_state": {"method": "r²SCAN", "program": "dft", "energy_above_hull_meV_per_atom": 0, "magnetic_order": "none"}, "run_times": {"this_property": ["r²SCAN single point with electric field gradients (20 atoms, 150 k-points): 10 s on 16 vCPUs (AMD EPYC)."]}}